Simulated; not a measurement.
{"formula": "Cr2RhPt", "space_group": "Pmm2", "property": "relaxed structure and formation energy", "method": {"name": "r²SCAN", "program": "dft", "known_error": "On magnetic metals in our tests, it missed measured formation enthalpies by 0.08 eV per atom and volumes by 2% on average. Its competing phases and elements may have used any of our builds. Put on one zero, their energies agreed within 0.13 meV per atom in nine of ten, but about one magnetic run in fifty ended in another state."}, "notes": ["A learned potential took the relaxation's first steps, and DFT finished it. No distortion of lower symmetry was looked for, except any that an order of spins or orbitals brings, so the crystal may be unstable against one.", "The values with spin–orbit coupling rest on a further run, with no atom moved and the spins started along c. All the others leave it out.", "The hull is built from a list of measured and predicted phases of these elements, in the same method. Most of those were relaxed by a learned potential and then loosely by DFT, which in a few left the potential's cell as it was.", "In our tests the cohesive energies of 22 transition metals missed by 0.4 eV per atom on average, and a compound carries its elements' errors in proportion.", "The states at the Fermi level are averaged over about 0.1 eV.", "A label such as Cr1 counts that element's sites, in the structure's order.", "The formation energy is relative to antiferromagnetic bcc Cr, fcc Rh and fcc Pt.", "r²SCAN puts the magnetic metals Cr, Fe and Co too low in energy beside many of their compounds, so one that has been made can seem unstable, most of all where that element is among its competing phases. In our tests, the formation energies of CoSb, Co₂P, Zr₂Co, HfCo₂, FeGe, FeSi and Cr₃Si lay about 0.1 to 0.2 eV per atom above measured ones, but those of Pt's alloys with Cr or Fe (CrPt₃, FePt, FePt₃ and Fe₃Pt) lay about as far below.", "r²SCAN can give a metal moments that are too large, or that the real one lacks, and can choose the wrong order.", "r²SCAN's large moments on Cr made several metals' volumes over 5% too large in our tests."], "structure": {"cell": {"a": 2.732, "b": 4.363, "c": 4.687}, "sites": [["Cr", "1a", 0, 0, 0], ["Cr", "1b", 0, 0.5, 0.3511], ["Rh", "1c", 0.5, 0, 0.4984], ["Pt", "1d", 0.5, 0.5, 0.8501]], "relaxed_in": "r²SCAN", "before_relaxation": {"source": "a calculated one from the Alexandria database", "space_group": "Pmm2", "cell": {"a": 2.663, "b": 4.244, "c": 4.689}, "sites": [["Cr", "1a", 0, 0, 0], ["Cr", "1b", 0, 0.5, 0.3177], ["Rh", "1c", 0.5, 0, 0.4751], ["Pt", "1d", 0.5, 0.5, 0.8324]]}}, "values": {"formation_energy_eV_per_atom": -0.28, "energy_above_hull_meV_per_atom": 34, "cohesive_energy_eV_per_atom": 4.8, "band_gap_eV": 0.0, "states_at_fermi_level_per_eV_per_atom": 0.74, "unenhanced_sommerfeld_coefficient_mJ_per_K2_per_mol_of_atoms": 1.74, "density_g_per_cm3": 11.95, "volume_Å3_per_atom": 13.97, "magnetic_order": "antiferromagnetic", "kind_of_order_is_decided_in_this_method": true, "net_moment_μB_per_formula_unit": 0.0, "formation_energy_with_spin_orbit_eV_per_atom": -0.275, "band_gap_with_spin_orbit_eV": 0.0, "states_at_fermi_level_with_spin_orbit_per_eV_per_atom": 0.73, "dimensions_of_bonding": 3, "is_polar": true, "nearest_neighbours_Å": {"Cr–Pt": 2.67, "Cr–Rh": 2.67}, "neighbours": {"Cr1": "4 Pt at 2.67 Å, 4 Rh (2 at 2.71 and 2 at 2.72 Å) and 4 Cr at 2.73 Å [anticuboctahedron]", "Cr2": "4 Rh at 2.67 Å, 4 Pt (2 at 2.71 and 2 at 2.72 Å) and 4 Cr at 2.73 Å [anticuboctahedron]", "Rh": "8 Cr (4 at 2.67, 2 at 2.71 and 2 at 2.72 Å), 2 Rh at 2.73 Å and 2 Pt at 2.73 Å [anticuboctahedron]", "Pt": "8 Cr (4 at 2.67, 2 at 2.71 and 2 at 2.72 Å), 2 Pt at 2.73 Å and 2 Rh at 2.73 Å [anticuboctahedron]"}, "lowest_mixture_of_other_formulas": [{"formula": "CrPt", "space_group": "P4/mmm", "share_of_atoms": 0.5, "formation_energy_eV_per_atom": -0.477, "structure_is_from": "the Materials Project"}, {"formula": "CrRh", "space_group": "P4/mmm", "share_of_atoms": 0.5, "formation_energy_eV_per_atom": -0.15, "structure_is_by_analogy": true}], "energy_above_that_mixture_meV_per_atom": 34}, "notes_on_the_results": {"notes": ["Another structure of this formula, one built by analogy with a form of Mn₂RhPt, in space group Fm-3m, lies 102 meV per atom above the crystal."]}, "run_times": {"relaxation_and_ground_state": ["The learned potential PET-OMat, first guess at the structure, which DFT may not use (4 atoms): 12 s on 4 vCPUs (AMD EPYC).", "r²SCAN single point (4 atoms, 168 k-points, spin-polarised): 1.7 min on 4 vCPUs (AMD EPYC).", "r²SCAN relaxation, 6 runs (spin-polarised): from 9 s (4 atoms, 648 k-points, 3 steps) to 38 s (4 atoms, 3,740 k-points, 5 steps) on 16 vCPUs (AMD EPYC), summing to 2.2 min.", "r²SCAN single point, 13 runs (spin-polarised, light settings): from 12 s (4 atoms, 540 k-points) to 26 s (8 atoms, 256 k-points) on 4 vCPUs (AMD EPYC), summing to 4.2 min.", "r²SCAN single point, 2 runs (8 atoms, 2,048 k-points, spin-polarised): 29 to 45 s each on 16 vCPUs (AMD EPYC).", "r²SCAN single point with band energies (8 atoms, 2,048 k-points, bands at 317 k-points, spin-polarised): 53 s on 16 vCPUs (AMD EPYC).", "r²SCAN single point with density of states (8 atoms, 189 k-points, 1,512-point k-mesh for the density of states, spin-polarised): 17 s on 16 vCPUs (AMD EPYC).", "r²SCAN+SOC single point with density of states (8 atoms, 189 k-points, 1,512-point k-mesh for the density of states): 34 s on 16 vCPUs (AMD EPYC).", "Together these used 1.8 vCPU-hours."]}}